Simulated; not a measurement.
{"formula": "MnAu6Zn5", "space_group": "P2/m", "property": "orbital make-up of the electronic states", "method": {"name": "r²SCAN, with Löwdin's projections of the states", "program": "our DFT code", "known_error": "In our tests on 61 crystals, our DFT code and VASP agreed within 0.05 eV on a centre and 1 point on a share nine times in ten, but another choice of orbitals often changes a share by 10 to 60% of itself, and typically moves a centre by 0.1 eV, or by 0.3 for an early metal's d and 0.7 for a metal's p."}, "notes": ["Our DFT code projects the states on free atoms' orbitals, made orthogonal by Löwdin's method, and our own script averages over energy, so counts and shares are approximate.", "A shell's centre is the mean energy of the middle 80% of its filled states, over all its element's atoms, and its marks are the means around their 10% and 90% points. Its count includes its share of the bonds, so a formally empty shell has one too.", "In our tests against measurement (in arXiv:1505.05245 and arXiv:2007.11150), r²SCAN put the d states of Zn and Cd 1.6 to 3.2 eV too high.", "Energies are from the Fermi level, and states are counted down to −12 eV, or −17 for Zn 3d. A shell may have gaps between its marks, so its centre is a mean and needn't be a level. Weight in a distant band can pull a mark far out, and the centre too.", "Densities of states are of both spins, and are converged to about 5%, except beside narrow peaks and in dips. Those at the Fermi level are averaged over about 0.1 eV, so beside a steep edge they take in its tail.", "These states are calculated without spin–orbit coupling, which would split Au 5d.", "The remaining notes are on the crystal's structure and ground state.", "r²SCAN can give a metal moments that are too large, or that the real one lacks, and can choose the wrong order."], "caution": "Some of these results are doubtful; see the notes after them.", "values": {"filled_shells": {"Mn 3d": {"electrons_per_atom": 5.5, "centre_eV": -3.57, "lower_mark_eV": -5.8, "upper_mark_eV": -1.9}, "Au 5d": {"electrons_per_atom": 9.8, "centre_eV": -5.14, "lower_mark_eV": -7.1, "upper_mark_eV": -3.6}, "Zn 3d": {"electrons_per_atom": 10.0, "centre_eV": -7.89, "lower_mark_eV": -8.3, "upper_mark_eV": -6.8}}, "states_at_the_fermi_level_per_eV_per_atom": 0.27, "mean_states_per_eV_per_atom_in_ranges_from_the_fermi_level": {"−1.5 to 0 eV": 0.28, "−0.3 to 0 eV": 0.26, "0 to 0.3 eV": 0.25, "0 to 1.5 eV": 0.3}, "shares_at_the_fermi_level_percent": {"Mn 3d": 12, "Au 5d": 11, "Zn 3d": 1, "the rest": 76}, "states_at_the_fermi_level_per_eV_per_atom_of_its_element": {"Mn 3d": 0.39, "Au 5d": 0.06, "Zn 3d": 0.005}}, "structure": {"cell": {"a": 4.462, "b": 6.366, "c": 7.012, "beta": 108.19}, "sites": [["Mn", "1a", 0, 0, 0], ["Au", "2j", 0.5, 0.2574, 0], ["Au", "4o", 0.1719, 0.2492, 0.3399], ["Zn", "1b", 0, 0.5, 0], ["Zn", "2m", 0.3367, 0, 0.6771], ["Zn", "2n", 0.3323, 0.5, 0.6685]], "relaxed_in": "r²SCAN", "starting_structure": "a calculated one from the Alexandria database"}, "ground_state": {"method": "r²SCAN", "program": "our DFT code", "energy_above_hull_meV_per_atom": 10, "magnetic_order": "antiferromagnetic"}, "notes_on_the_results": {"notes": ["Within 1.5 eV of the Fermi level the density of states, per eV and atom and averaged over about 0.1 eV, is highest (0.40) at +1.35 eV. Within 1.5 eV of the Fermi level it is lowest (0.23) at +0.30 eV.", "The rest of the states lies in shells that aren't named, such as most elements' outer s, or in no orbital, as between the atoms. At the Fermi level it is so large that the named shells are a poor description. Most metals' empty p shells aren't projected on, so their neighbours' counts and shares take in part of that weight.", "The remaining notes are on the crystal's structure and ground state.", "The crystal's structure is within 0.1 Å of space group Cmmm.", "Against the structure on which the magnetic orders were first compared, the lowest one's relaxation strains the crystal by up to 1.3%."]}, "run_times": {"this_property": ["Our DFT code, r²SCAN single point with density of states (24 atoms, 144 k-points, 784-point k-mesh for the density of states, spin-polarised): 6.9 min on 16 vCPUs (AMD EPYC)."]}}